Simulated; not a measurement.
{"material": "amorphous SiO₂/largely crystalline HfO₂ with an oxide layer of 75% Ta and 25% Nb", "family": "dipole layers between amorphous silica and largely crystalline hafnia", "design": {"dopant": "Ta", "codopant": "Nb", "share": 25}, "added_cations_1e14_per_cm2": {"Nb": 1.81, "Ta": 5.44}, "method": "Learned potentials made this structure. NEP89 quenched the two films, and PET-MAD relaxed them, and then, with every mass set to 25 u, melted the middle of the stack at 5000 K, held it at 3200 K for 4.5 ps, cooled it to 1400 K in 9 ps and then to 100 K, and relaxed it. r²SCAN at 500 eV (PAW, Γ point, dipole correction) then relaxed it for up to 12 steps, towards 0.12 eV/Å. Atoms tagged 0 stayed where the potentials put them, and those tagged 2 moved as one body. The undoped stacks' and crystalline oxides' values were calculated beforehand in the DFT code, with the same PAW files. A threshold shift is the vacuum step of a blank, which is the same stack with a layer of HfO₂, less this stack's.", "check_against_measurements": "This method missed its check: for six elements, differences between mean shifts were 0.32 V off, where 0.25 was allowed and predicting no change gives 0.44. That supports a large change's direction, and not its size. The other quantities are unchecked. No measured shift was compared for Nb.", "limits": "There is no silicon channel, gate metal or fixed charge, and the layer was put at the interface by hand. The potentials have no explicit long-range electrostatics. PET-MAD's energies favour large dipoles more than r²SCAN's do, so it probably exaggerates differences between layers. The slab's free faces can set its gap. The melt's height is fixed by an assumed volume for each oxide, which the added thickness mostly repeats.", "note": "This is one small glass. Its step scatters from glass to glass by 0.6 to 1.2 V, depending on the layer, so only the mean of many is a prediction. A state's shares are as the DFT code divides it among the atoms, and another division would give other shares.", "zero_of_the_shifts": "The blank only adds HfO₂ to HfO₂, which should shift nothing, yet its vacuum step lies 0.26 ± 0.05 V from that of the stack with no layer, for an unknown cause. So the zero of these shifts is unsure by about that much, and those from the blank were mostly more negative than the measured ones. This layer's mean shift is negative from the blank and positive from the stack with no layer, so the calculation doesn't show which way it moves a threshold.", "threshold_shift_of_all_cells_V": {"mean": -0.196, "standard_error": 0.076, "cells": 127, "mean_from_the_stack_with_no_layer": 0.067}, "r2SCAN": {"vacuum_step_hafnia_less_silica_eV": -0.946, "slab_gap_eV": 2.641, "highest_filled_state_shares": {"Si": 0.0, "O": 0.94, "Hf": 0.06, "Ta": 0.0, "Nb": 0.0}, "lowest_empty_state_shares": {"Si": 0.04, "O": 0.3, "Hf": 0.0, "Ta": 0.03, "Nb": 0.64}, "threshold_shift_V": -0.214, "largest_force_left_eV_per_angstrom": 0.094, "dopants": {"Nb": {"effective_coordination_number": 3.91, "oxygen_bond_angstrom": 1.89, "share_of_its_oxygens_on_Si": 0.56, "share_of_its_oxygens_on_Hf": 0.22}, "Ta": {"effective_coordination_number": 5.0, "oxygen_bond_angstrom": 1.936, "share_of_its_oxygens_on_Si": 0.52, "share_of_its_oxygens_on_Hf": 0.28}}, "Si_O_Si_bridges": 39, "oxygens_on_one_Si": 19, "O_O_bonds": 0}, "structure_from_the_learned_potentials": {"cell_angstrom": [10.5, 10.5, 30.0], "elements": "Si Si O O Si O Si O Si Si O O O O O O Si O O Si O O Si O O O O O Si O O O O Si O O Si Si O O Si O Si Si O O Si Si O O O O O O Si O O O O O O O Si O O Si O Si Si O O Si O O O O O O Hf O Hf O O O Hf O O O O O O O Hf O O Hf O O O Hf O Hf Hf Hf Hf O Hf O Hf Hf O Hf O O O O O Hf O O Hf Hf O O Hf Hf O O O O O O O O O Hf Hf O O O Hf O Hf Hf O O O O O O Ta O O O Ta O O Nb O O O Ta O Ta O Ta O O O Nb Ta O", "tags": "0101000011100001110111100100111111100110000111000101011000111001111011102221111221112111112212221111212212212112212121122121211112111222112111121111111111111111111111111111", "positions_angstrom": [[4.026, 0.804, 6.169], [8.821, 4.464, 10.651], [7.85, 9.579, 5.322], [8.487, 5.899, 9.813], [6.425, 9.243, 6.08], [7.815, 1.216, 8.536], [9.622, 6.257, 5.998], [5.628, 2.714, 8.816], [5.06, 10.157, 14.462], [4.633, 6.453, 10.72], [9.088, 5.07, 14.418], [0.784, 2.546, 5.478], [5.471, 4.987, 5.529], [0.204, 5.222, 5.297], [9.85, 6.064, 7.616], [5.973, 7.113, 9.978], [6.986, 2.19, 9.527], [2.038, 9.473, 9.041], [6.724, 6.075, 7.59], [6.992, 6.11, 9.201], [10.489, 4.351, 9.81], [1.937, 1.772, 9.575], [5.755, 6.151, 13.748], [9.876, 7.841, 5.651], [8.093, 5.905, 5.488], [2.301, 9.693, 16.326], [2.8, 4.302, 5.417], [1.184, 4.244, 7.49], [10.102, 4.453, 17.238], [6.327, 1.485, 10.843], [1.334, 6.63, 9.11], [10.254, 0.835, 11.03], [6.642, 2.383, 13.339], [4.913, 4.166, 9.056], [6.318, 4.731, 9.594], [3.598, 0.368, 7.702], [8.024, 10.09, 8.446], [2.03, 8.008, 9.811], [3.685, 9.312, 14.283], [4.524, 2.376, 6.012], [1.084, 0.961, 5.781], [5.212, 10.276, 5.696], [9.383, 9.387, 5.892], [9.079, 10.21, 11.323], [5.002, 6.239, 12.3], [1.751, 2.705, 12.285], [1.238, 4.073, 5.878], [2.177, 0.593, 8.491], [4.113, 4.438, 7.67], [2.079, 1.206, 14.459], [6.049, 7.687, 5.682], [4.618, 6.572, 14.862], [2.629, 0.649, 5.3], [8.36, 9.651, 9.971], [6.619, 1.066, 12.364], [6.734, 9.429, 7.682], [9.28, 9.691, 7.498], [1.032, 0.646, 7.368], [8.22, 3.167, 9.867], [3.509, 7.531, 10.309], [1.367, 8.48, 11.203], [10.432, 10.447, 5.199], [4.257, 4.004, 6.112], [8.081, 0.43, 12.347], [5.302, 3.318, 16.971], [0.546, 8.45, 12.559], [9.57, 8.956, 12.171], [0.467, 5.274, 8.51], [1.469, 10.321, 15.03], [5.606, 10.47, 12.965], [1.91, 7.063, 15.318], [6.55, 6.152, 5.995], [5.322, 9.814, 23.989], [7.788, 8.395, 22.646], [2.772, 9.938, 24.102], [5.842, 9.106, 15.418], [0.463, 6.892, 12.963], [0.005, 1.193, 22.067], [2.377, 2.905, 18.647], [10.295, 9.966, 24.145], [9.624, 1.391, 23.792], [3.916, 6.653, 20.003], [10.492, 8.229, 22.039], [3.674, 7.657, 17.494], [9.391, 4.729, 23.659], [9.156, 2.168, 14.184], [7.417, 6.823, 16.574], [9.164, 6.404, 20.053], [6.612, 6.785, 20.519], [0.086, 4.787, 22.067], [2.883, 6.596, 24.03], [7.812, 4.543, 22.475], [4.964, 1.233, 19.874], [0.387, 3.054, 23.939], [8.257, 6.421, 24.12], [6.543, 10.0, 22.419], [3.533, 1.274, 18.353], [8.086, 10.136, 16.302], [5.23, 4.988, 21.993], [2.414, 6.486, 18.709], [5.352, 1.339, 22.183], [5.131, 8.273, 19.925], [4.027, 8.278, 23.54], [1.717, 3.05, 22.413], [7.685, 10.056, 18.434], [2.54, 8.305, 22.126], [1.428, 10.001, 22.496], [9.0, 2.931, 20.217], [4.079, 1.091, 23.793], [10.152, 1.305, 19.926], [1.177, 6.468, 20.329], [9.449, 8.07, 23.697], [0.197, 6.481, 24.001], [5.223, 8.372, 21.94], [2.617, 4.843, 22.185], [8.772, 1.464, 18.029], [5.604, 1.782, 24.801], [4.876, 4.64, 19.993], [9.054, 10.11, 19.99], [8.474, 3.001, 24.501], [6.753, 6.37, 22.602], [10.054, 4.574, 20.126], [7.862, 0.911, 23.071], [1.104, 2.971, 20.402], [4.146, 4.978, 23.694], [7.616, 6.615, 18.688], [7.434, 2.63, 15.991], [3.813, 9.774, 19.726], [2.323, 3.115, 16.531], [3.303, 3.055, 23.863], [0.998, 1.244, 18.416], [6.409, 8.379, 18.406], [1.111, 10.021, 20.351], [5.375, 6.807, 23.976], [2.557, 1.187, 22.271], [1.51, 6.505, 22.432], [7.06, 3.049, 18.151], [6.298, 5.025, 18.595], [5.835, 4.334, 24.481], [3.717, 2.922, 20.273], [2.242, 10.121, 18.466], [6.359, 10.115, 20.391], [10.277, 8.265, 19.842], [6.664, 2.848, 23.561], [1.26, 8.251, 18.471], [9.691, 3.555, 11.894], [8.718, 4.574, 18.121], [6.157, 2.948, 19.963], [0.077, 0.313, 15.722], [5.001, 1.116, 15.194], [3.498, 7.896, 15.626], [0.755, 4.477, 18.432], [10.422, 5.88, 16.609], [8.919, 8.267, 18.349], [0.16, 6.213, 14.704], [6.39, 4.671, 14.236], [4.017, 4.987, 10.17], [7.669, 8.147, 15.422], [1.148, 4.571, 14.362], [6.96, 7.245, 13.863], [1.112, 9.355, 13.777], [2.225, 3.079, 14.732], [3.973, 3.545, 14.321], [8.237, 3.753, 13.454], [3.349, 4.719, 18.533], [5.588, 2.92, 15.224], [10.123, 3.077, 16.436], [7.742, 4.757, 11.918], [9.458, 7.813, 14.979], [0.68, 2.492, 10.948], [9.102, 1.426, 15.982], [6.262, 1.071, 18.299]]}, "structure_after_r2SCAN": {"cell_angstrom": [10.5, 10.5, 30.0], "elements": "Si Si O O Si O Si O Si Si O O O O O O Si O O Si O O Si O O O O O Si O O O O Si O O Si Si O O Si O Si Si O O Si Si O O O O O O Si O O O O O O O Si O O Si O Si Si O O Si O O O O O O Hf O Hf O O O Hf O O O O O O O Hf O O Hf O O O Hf O Hf Hf Hf Hf O Hf O Hf Hf O Hf O O O O O Hf O O Hf Hf O O Hf Hf O O O O O O O O O Hf Hf O O O Hf O Hf Hf O O O O O O Ta O O O Ta O O Nb O O O Ta O Ta O Ta O O O Nb Ta O", "tags": "0101000011100001110111100100111111100110000111000101011000111001111011102221111221112111112212221111212212212112212121122121211112111222112111121111111111111111111111111111", "positions_angstrom": [[4.026, 0.804, 6.169], [8.786, 4.474, 10.646], [7.85, 9.579, 5.322], [8.459, 5.92, 9.832], [6.425, 9.243, 6.08], [7.815, 1.216, 8.536], [9.622, 6.257, 5.998], [5.628, 2.714, 8.816], [4.921, 10.082, 14.335], [4.582, 6.437, 10.691], [8.979, 4.989, 14.444], [0.784, 2.546, 5.478], [5.471, 4.987, 5.529], [0.204, 5.222, 5.297], [9.85, 6.064, 7.616], [5.926, 7.107, 9.966], [6.992, 2.194, 9.508], [2.042, 9.466, 9.002], [6.724, 6.075, 7.59], [6.967, 6.119, 9.203], [10.468, 4.36, 9.803], [1.865, 1.745, 9.586], [5.662, 6.09, 13.696], [9.876, 7.841, 5.651], [8.093, 5.905, 5.488], [2.136, 9.578, 16.185], [2.8, 4.302, 5.417], [1.184, 4.244, 7.49], [9.928, 4.406, 17.025], [6.362, 1.441, 10.798], [1.338, 6.623, 9.07], [10.102, 0.809, 11.056], [6.536, 2.308, 13.273], [4.908, 4.158, 9.05], [6.303, 4.733, 9.593], [3.598, 0.368, 7.702], [8.024, 10.09, 8.446], [2.011, 8.005, 9.762], [3.555, 9.224, 14.176], [4.524, 2.376, 6.012], [1.084, 0.961, 5.781], [5.212, 10.276, 5.696], [9.383, 9.387, 5.892], [8.972, 10.134, 11.337], [4.899, 6.179, 12.264], [1.644, 2.619, 12.254], [1.238, 4.073, 5.878], [2.177, 0.593, 8.491], [4.113, 4.438, 7.67], [2.022, 1.081, 14.315], [6.049, 7.687, 5.682], [4.547, 6.505, 14.825], [2.629, 0.649, 5.3], [8.288, 9.614, 9.959], [6.527, 0.987, 12.32], [6.734, 9.429, 7.682], [9.28, 9.691, 7.498], [1.032, 0.646, 7.368], [8.222, 3.179, 9.827], [3.469, 7.525, 10.296], [1.294, 8.482, 11.118], [10.432, 10.447, 5.199], [4.257, 4.004, 6.112], [7.941, 0.241, 12.405], [5.113, 3.21, 16.86], [0.462, 8.351, 12.452], [9.477, 8.834, 12.095], [0.467, 5.274, 8.51], [1.345, 10.24, 14.892], [5.426, 10.434, 12.83], [1.846, 6.958, 15.168], [6.55, 6.152, 5.995], [4.893, 9.697, 23.753], [7.359, 8.278, 22.41], [2.344, 9.82, 23.866], [5.738, 9.031, 15.256], [0.4, 6.783, 12.815], [-0.438, 1.107, 21.824], [2.096, 2.797, 18.427], [9.867, 9.848, 23.909], [9.195, 1.274, 23.556], [3.502, 6.523, 19.81], [10.075, 8.105, 21.807], [3.462, 7.62, 17.439], [8.962, 4.611, 23.424], [9.052, 2.11, 14.037], [7.22, 6.735, 16.363], [8.776, 6.338, 19.879], [6.182, 6.668, 20.276], [-0.345, 4.671, 21.83], [2.455, 6.478, 23.794], [7.383, 4.426, 22.24], [4.661, 1.146, 19.649], [-0.041, 2.937, 23.703], [7.828, 6.303, 23.884], [6.115, 9.882, 22.183], [3.264, 1.165, 18.128], [7.929, 10.066, 16.082], [4.814, 4.862, 21.762], [2.044, 6.35, 18.458], [4.923, 1.222, 21.948], [4.73, 8.136, 19.654], [3.598, 8.16, 23.305], [1.288, 2.933, 22.177], [7.377, 9.949, 18.25], [2.111, 8.187, 21.89], [1.0, 9.884, 22.26], [8.579, 2.892, 19.804], [3.65, 0.974, 23.557], [9.821, 1.22, 19.664], [0.78, 6.331, 20.069], [9.02, 7.953, 23.461], [-0.232, 6.363, 23.765], [4.782, 8.268, 21.688], [2.189, 4.725, 21.95], [8.575, 1.306, 17.844], [5.176, 1.664, 24.565], [4.56, 4.56, 19.739], [8.709, 10.01, 19.796], [8.046, 2.883, 24.265], [6.324, 6.252, 22.367], [9.706, 4.526, 19.874], [7.434, 0.793, 22.835], [0.705, 2.846, 20.181], [3.718, 4.861, 23.459], [7.294, 6.542, 18.47], [7.295, 2.571, 15.862], [3.47, 9.703, 19.579], [2.126, 3.005, 16.324], [2.874, 2.938, 23.628], [0.731, 1.132, 18.213], [6.112, 8.285, 18.191], [0.733, 9.922, 20.13], [4.947, 6.69, 23.741], [2.128, 1.069, 22.036], [1.082, 6.388, 22.196], [6.924, 2.954, 18.091], [6.094, 4.899, 18.424], [5.406, 4.216, 24.245], [3.383, 2.842, 20.042], [1.956, 10.011, 18.29], [6.001, 9.989, 20.149], [9.952, 8.176, 19.618], [6.236, 2.731, 23.326], [0.969, 8.158, 18.274], [9.638, 3.57, 11.881], [8.52, 4.613, 17.834], [5.828, 2.857, 19.792], [-0.054, 0.252, 15.544], [4.863, 1.022, 15.094], [3.393, 7.832, 15.539], [0.508, 4.355, 18.282], [10.485, 5.819, 16.495], [8.644, 8.183, 18.106], [0.079, 6.123, 14.56], [6.28, 4.608, 14.177], [3.984, 4.967, 10.136], [7.58, 8.076, 15.259], [1.024, 4.48, 14.181], [6.876, 7.179, 13.707], [1.006, 9.246, 13.67], [2.108, 2.976, 14.52], [3.857, 3.47, 14.169], [8.104, 3.71, 13.432], [3.076, 4.625, 18.262], [5.438, 2.835, 15.133], [9.942, 2.988, 16.309], [7.667, 4.726, 11.894], [9.382, 7.711, 14.858], [0.559, 2.447, 10.915], [8.944, 1.335, 15.825], [6.056, 1.015, 18.13]]}, "run_times": ["melt and quench of 2 cells with the learned potential PET-MAD, 64 runs (172 atoms): 3,466 to 6,627 s each on 4 vCPUs (AMD EPYC, Intel Xeon).", "r²SCAN relaxation, 128 runs (172 atoms): 137 to 808 s each on 16 vCPUs (AMD EPYC, Intel Xeon).", "HSE06 single point, 4 runs (172 atoms): 474 to 618 s each on 16 vCPUs (AMD EPYC)."]}